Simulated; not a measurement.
{"formula": "YMg2Ti3S8", "space_group": "R-3m", "property": "Bader charges", "method": {"name": "r²SCAN, with Bader's analysis of the density", "program": "our DFT code", "known_error": "In our tests on over 100 crystals, our DFT code's and VASP's mean charges of an element differed by 0.01 e in the median, and by about 0.3 e at most, in perchlorates, where our DFT code's match a calculation with all the electrons."}, "notes": ["A Bader charge is not an oxidation state: in a salt it's usually smaller, and in an alloy it also counts how the atoms share the space.", "Our own script averages the atoms' charges, and gives any maximum of the density on a bond between two like atoms of a non-metal or metalloid to those atoms.", "The remaining notes are on the crystal's structure and ground state.", "r²SCAN can choose the wrong magnetic order, or give one to a crystal that really has none."], "caution": "The crystal's structure or ground state is in some doubt; see the notes after the results.", "structure": {"cell": {"a": 7.385, "c": 18.716}, "sites": [["Y", "3a", 0, 0, 0], ["Mg", "6c", 0, 0, 0.3719], ["Ti", "9d", 0.5, 0, 0.5], ["S", "6c", 0, 0, 0.2402], ["S", "18h", 0.1604, 0.8396, 0.0931]], "relaxed_in": "r²SCAN", "starting_structure": "a calculated one from the Materials Project"}, "values": {"mean_charges_e": {"Y": 2.03, "Mg": 1.68, "Ti": 1.75, "S": -1.33}, "mean_basin_volumes_Å3": {"Y": 14.0, "Mg": 6.6, "Ti": 10.0, "S": 29.7}}, "ground_state": {"method": "r²SCAN", "program": "our DFT code", "energy_above_hull_meV_per_atom": 71, "magnetic_order": "antiferromagnetic"}, "notes_on_the_results": {"notes": ["The remaining notes are on the crystal's structure and ground state.", "Calculated moments can open a gap as narrow as this crystal's in one that is really a metal, as r²SCAN's do in TaSe₂, though a real gap may also be wider."]}, "run_times": {"this_property": ["Our DFT code, r²SCAN single point with Bader charges (28 atoms, 64 k-points, spin-polarised): 20 s on 16 vCPUs (AMD EPYC)."]}}